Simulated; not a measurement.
{"formula": "RbMgScBr6", "space_group": "P-31c", "property": "refractive index and optical absorption", "method": {"name": "r²SCAN+rVV10 by independent particles, moved to HSE06's gap, without excitons, local fields, phonons or spin–orbit coupling", "program": "dft", "known_error": "In our tests on 54 crystals with direct gaps over 1.2 eV, it missed the refractive index measured below the gap by 3% on average, while Abbe numbers were about a quarter too high, and absorption near the edge was often only half the measured."}, "notes": ["The onsets rest on HSE06's gap, which is too narrow in such halides, and leave out excitons, which lower a real edge and so take back part of that error. In our tests on five, that gap lay from 1.5 eV under the measured edge of absorption to 0.3 above it.", "The remaining notes are on the crystal's structure and ground state.", "The gap of a halide in r²SCAN+rVV10 is typically 25 to 35% too narrow, by our tests."], "caution": "Some of these results are doubtful; see the notes after them.", "values": {"refractive_index_at_long_wavelengths": 1.76, "electronic_permittivity": 3.1, "refractive_index_at_589_nm": 1.8, "refractive_index_at_589_nm_by_polarisation": {"across c": 1.81, "along c": 1.79}, "birefringence_at_long_wavelengths": 0.017, "birefringence_at_589_nm": 0.021, "abbe_number": 27, "onset_of_direct_absorption_at_1_per_μm_eV": 4.76, "onset_above_band_gap_eV": 0.01, "onset_of_direct_absorption_at_10_per_μm_eV": 4.82, "direct_absorption_at_589_nm_per_μm": 0, "efficiency_of_an_ideal_solar_cell_0.5_μm_thick_by_direct_absorption_percent": 0.0}, "structure": {"cell": {"a": 6.862, "c": 14.996}, "sites": [["Rb", "2b", 0, 0, 0], ["Mg", "2c", "1/3", "2/3", 0.25], ["Sc", "2d", "2/3", "1/3", 0.25], ["Br", "12i", 0.0017, 0.3703, 0.6479]], "relaxed_in": "r²SCAN+rVV10", "starting_structure": "a calculated one from the Alexandria database"}, "ground_state": {"method": "r²SCAN+rVV10", "program": "dft", "energy_above_hull_meV_per_atom": 28, "magnetic_order": "none"}, "notes_on_the_results": {"notes": ["Every transition is moved up by 0.99 eV, which makes the least direct gap 4.75 eV, as in HSE06. That is also its band gap.", "The transition across r²SCAN+rVV10's least direct gap, at Γ, is weak: its Kane energy 2|p|²/m is 0.18 eV, as a mean over polarisations (0.27 across c and 0.00 along c). Several states lie at each end, and the Kane energy is summed over those at one end. The first transition at that point whose mean Kane energy is 1 eV or more lies 0.18 eV higher. But absorption is strong just above that gap, so the transition across the least direct gap doesn't describe the edge.", "The polarisations' onsets lie close together: their spread, from where one reaches 1 per μm to where all do, is 0.07 eV.", "Up to 12 eV, the mean ε₂, smoothed by 0.1 eV, has 6 peaks, of which the lowest in energy and the most prominent are 2.7 at 5.3 eV, 2.5 at 6.7 eV, 2.4 at 7.4 eV and 4.1 at 10.0 eV.", "Spin–orbit coupling, which is left out, narrows the least direct gap by 0.18 eV, and may move the onsets by as much."]}, "run_times": {"this_property": ["HSE06 single point with band energies (18 atoms, 12 k-points, bands at 2 k-points): 26 s on 16 vCPUs (AMD EPYC).", "r²SCAN+rVV10 single point with independent-particle optics (18 atoms, 32 k-points, 187 bands, k·p interpolation between the k-points): 82 s on 4 vCPUs (AMD EPYC).", "r²SCAN+rVV10 single point with independent-particle optics (18 atoms, 32 k-points, 1 k-point for the optics, 60 empty bands): 45 s on 4 vCPUs (AMD EPYC).", "Together these used 15 vCPU-minutes."]}}